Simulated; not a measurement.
{"material": "MgRh on β-Ga₂O₃(010)", "family": "contacts to zinc oxide and gallium oxide", "design": {"semiconductor": "beta-Ga2O3", "face": "(010)", "contact": "MgRh"}, "name": "MgRh on β-Ga₂O₃(010)", "semiconductor": "beta-Ga2O3", "semiconductor_face": "(010)", "contact": "MgRh", "contact_structure": "relaxed from COD 1539836", "contact_space_group": "Pm-3m", "spin": "none, so any magnetic order is left out", "terminating_element": null, "segregated_element": null, "method": "Periodic cells of alternating semiconductor and contact, each with two interfaces and its own orientation of the contact, which takes the strain. The learned potential PET-MAD chose each cell's endings and arrangement. The DFT code then relaxed all but the semiconductor's middle in r²SCAN (PAW, 480 eV). A barrier joins r²SCAN's Fermi level to the bulk's HSE06 band edges through the electrostatic potential in that middle. It and the interface energy are means of the cell's two interfaces. The interface energy is against the bulk semiconductor and the strained contact, whose strain energy is the learned potential's, at the chemical potentials given, which are in the middle of any range that is left free, and against the pure element for any added atoms. That with no reservoir has each cell at the potentials that favour it least, of those that the two crystals allow. A relaxation has settled once its forces are under 0.12 eV/Å and the next step promises under 0.03 eV, or once they are under 0.35 eV/Å and two steps have gained under 0.03 eV.", "check_against_measurements": {"summary": "This method failed its comparison with measurements on such contacts. Against published electron barriers of 28 contacts on ZnO and β-Ga₂O₃, it was 0.57 eV off (root mean square), and 0.28 eV too low on average. The difference between two contacts was 0.75 eV off, which is worse than the 0.25 eV of predicting none, as it makes barriers vary with the metal far more than measured ones do. Compounds and interface energies are unchecked. That comparison came before the search was made to favour stoichiometric faces, and a rerun of most of its cases was still worse than predicting none. The calculated gaps of ZnO and β-Ga₂O₃ are only 2.50 and 4.19 eV, against a measured 3.35 (as quoted in Allen's thesis, University of Canterbury, 2008) and 4.88 (as quoted by Mock et al., Physical Review B 96, 245205, 2017), so hole barriers are probably too low. So these values are this method's, and aren't known to be a real contact's.", "properties": {}}, "notes": ["every interface is clean and at 0 K; the search lets the outer 3 to 4 Å of each crystal mix, which for a reactive metal can take up most or all of the contact, as that may be only 11 Å thick", "the search is short and can miss the lowest arrangement, and the barriers have no image lowering or band bending", "the k-mesh is shifted to leave out the zone's centre, so states at a band's very edge aren't sampled; a negative barrier means that the Fermi level lies in the band, and its size is rough", "in choosing the cells, any more or less O than a stoichiometric face has was priced at whichever end of the semiconductor's range of chemical potentials favours it least"], "caution": "Some of these results are doubtful; see the notes after them.", "electron_barrier_eV": 0.02, "hole_barrier_eV": 4.17, "hse06_band_gap_eV": 4.19, "interface_energy_J_per_m2": -1.28, "interface_energy_with_no_reservoir_J_per_m2": 0.57, "values_are": "means over the cells", "cells_without_a_result": 0, "barrier_standard_error_eV": 0.44, "barrier_standard_error_is": "from the difference between a cell's two interfaces", "chemical_potentials_against_the_elements_eV": {"Ga": -2.61, "O": -1.74, "Mg": -0.47, "Rh": -0.47}, "cells": [{"contact_face": "(100)", "contact_strains_percent": [-3.7, -6.0], "area_angstrom2": 69.1, "formula": "Ga63Mg42O101Rh32", "electron_barrier_eV": 0.02, "hole_barrier_eV": 4.17, "interface_energy_J_per_m2": -1.28, "rough_electron_barriers_at_the_semiconductors_upper_and_lower_faces_from_the_field_in_its_middle_eV": [0.45, -0.42], "k_mesh": [6, 2, 1], "largest_force_eV_per_angstrom": 0.089, "relaxation_settled": true, "thickest_mixed_layer_angstrom": 1.5, "contact_atoms": 74, "contact_atoms_over_3.6_angstrom_from_the_semiconductors": 41, "structure_from_the_learned_potential": {"lattice_angstrom": [[5.808, 0.0, 0.0], [2.884, 11.902, 0.0], [3.089, 3.399, 40.362]], "species": ["Mg", "Mg", "Mg", "Mg", "Mg", "Mg", "Mg", "Mg", "Rh", "Rh", "Rh", "Rh", "Rh", "Rh", "Rh", "Rh", "Mg", "Mg", "Mg", "Mg", "Mg", "Mg", "Mg", "Mg", "O", "O", "O", "Ga", "O", "O", "Ga", "O", "O", "O", "Ga", "O", "Ga", "O", "Ga", "Ga", "Mg", "O", "O", "Ga", "O", "O", "O", "O", "O", "O", "Ga", "Ga", "Ga", "O", "O", "O", "O", "O", "O", "Ga", "Ga", "Ga", "Ga", "Ga", "Ga", "Ga", "Ga", "O", "O", "O", "O", "O", "O", "Ga", "Ga", "Ga", "Ga", "O", "O", "O", "O", "O", "O", "Ga", "Ga", "Ga", "Ga", "O", "O", "O", "O", "O", "O", "Ga", "Ga", "Ga", "Ga", "O", "O", "O", "O", "O", "O", "Ga", "Ga", "Ga", "Ga", "O", "O", "O", "O", "O", "O", "Ga", "Ga", "Ga", "Ga", "O", "O", "O", "O", "O", "O", "Ga", "Ga", "Ga", "Ga", "O", "O", "O", "O", "O", "O", "Ga", "Ga", "Ga", "Ga", "O", "O", "O", "O", "O", "O", "Ga", "Ga", "Ga", "Ga", "O", "O", "O", "O", "O", "O", "Ga", "Ga", "O", "Ga", "O", "Ga", "O", "O", "O", "O", "Ga", "Ga", "O", "O", "O", "O", "O", "O", "Ga", "Ga", "O", "Ga", "O", "Ga", "Ga", "O", "Ga", "O", "O", "O", "Mg", "Ga", "O", "O", "O", "O", "Mg", "Mg", "O", "Mg", "Mg", "Mg", "Mg", "Mg", "Mg", "Rh", "Rh", "Rh", "Rh", "Rh", "Rh", "Rh", "Rh", "Mg", "Mg", "Mg", "Mg", "Mg", "Mg", "Mg", "Mg", "Rh", "Rh", "Rh", "Rh", "Rh", "Rh", "Rh", "Rh", "Mg", "Mg", "Mg", "Mg", "Mg", "Mg", "Mg", "Mg", "Rh", "Rh", "Rh", "Rh", "Rh", "Rh", "Rh", "Rh"], "cartesian_positions_angstrom": [[7.242, 11.758, -17.207], [4.356, 11.775, -17.185], [4.355, 2.718, -16.787], [4.354, 8.761, -16.927], [7.235, 8.769, -16.925], [1.487, 2.708, -16.751], [4.352, 5.791, -16.63], [1.458, 5.781, -16.623], [5.785, 1.009, -15.306], [2.89, 10.426, -15.5], [5.774, 10.443, -15.472], [2.994, 0.996, -15.228], [5.804, 4.138, -15.194], [2.886, 7.496, -15.177], [2.938, 4.084, -14.926], [5.799, 7.555, -14.884], [1.416, 2.367, -13.655], [1.438, 5.766, -13.637], [4.331, 5.816, -13.638], [7.271, 9.407, -13.622], [4.264, 9.38, -13.612], [4.442, 2.384, -13.516], [5.734, 0.015, -12.319], [2.862, 0.053, -12.27], [5.875, 1.988, -12.184], [5.783, 5.725, -12.191], [2.872, 5.95, -12.19], [5.804, 7.627, -12.21], [2.742, 2.029, -12.051], [2.821, 9.886, -12.119], [2.953, 4.01, -12.072], [5.802, 9.908, -12.113], [7.182, 11.865, -10.839], [4.274, 11.883, -10.784], [1.279, 2.005, -10.726], [7.116, 7.916, -10.72], [2.885, 6.934, -10.681], [4.506, 7.842, -10.681], [7.235, 9.906, -10.664], [5.73, 4.837, -10.621], [4.346, 9.813, -10.669], [1.536, 3.921, -10.598], [4.147, 3.934, -10.549], [4.097, 1.081, -9.367], [2.8, 10.002, -9.243], [5.92, 9.749, -9.236], [5.892, 1.678, -9.177], [2.618, 2.079, -9.128], [5.82, 5.893, -9.119], [2.839, 6.003, -9.109], [2.928, 4.09, -9.05], [5.742, 7.798, -9.056], [3.489, 11.69, -9.034], [4.395, 0.046, -7.775], [1.528, 3.89, -7.617], [4.167, 3.97, -7.587], [7.133, 8.012, -7.63], [4.514, 7.886, -7.587], [1.595, 0.035, -7.553], [7.192, 9.99, -7.649], [2.903, 7.038, -7.582], [5.754, 4.885, -7.577], [1.408, 1.959, -7.484], [4.308, 10.81, -6.076], [4.361, 1.019, -6.121], [2.996, 4.075, -6.016], [5.704, 7.837, -6.031], [2.672, 9.997, -6.166], [5.934, 1.972, -6.09], [5.898, 9.843, -6.133], [2.799, 2.063, -6.096], [2.838, 5.992, -6.087], [5.85, 5.913, -6.081], [5.802, 4.873, -4.557], [2.89, 7.029, -4.557], [7.328, 10.013, -4.557], [1.364, 1.888, -4.557], [4.192, 3.996, -4.557], [4.5, 7.906, -4.557], [1.58, 3.888, -4.557], [7.111, 8.013, -4.557], [4.309, 0.045, -4.557], [4.382, 11.857, -4.557], [4.339, 10.824, -3.038], [4.352, 1.078, -3.038], [2.982, 4.062, -3.038], [5.709, 7.839, -3.038], [2.729, 9.947, -3.038], [5.962, 1.955, -3.038], [5.926, 9.839, -3.038], [2.766, 2.062, -3.038], [2.847, 5.996, -3.038], [5.844, 5.906, -3.038], [5.802, 4.873, -1.519], [2.89, 7.029, -1.519], [7.328, 10.013, -1.519], [1.364, 1.888, -1.519], [4.192, 3.996, -1.519], [4.5, 7.906, -1.519], [1.58, 3.888, -1.519], [7.111, 8.013, -1.519], [4.309, 0.045, -1.519], [4.382, 11.857, -1.519], [4.339, 10.824, 0.0], [4.352, 1.078, 0.0], [2.982, 4.062, 0.0], [5.709, 7.839, 0.0], [2.729, 9.947, 0.0], [5.962, 1.955, 0.0], [5.926, 9.839, 0.0], [2.766, 2.062, 0.0], [2.847, 5.996, 0.0], [5.844, 5.906, 0.0], [5.802, 4.873, 1.519], [2.89, 7.029, 1.519], [7.328, 10.013, 1.519], [1.364, 1.888, 1.519], [4.192, 3.996, 1.519], [4.5, 7.906, 1.519], [1.58, 3.888, 1.519], [7.111, 8.013, 1.519], [4.309, 0.045, 1.519], [4.382, 11.857, 1.519], [4.339, 10.824, 3.038], [4.352, 1.078, 3.038], [2.982, 4.062, 3.038], [5.709, 7.839, 3.038], [2.729, 9.947, 3.038], [5.962, 1.955, 3.038], [5.926, 9.839, 3.038], [2.766, 2.062, 3.038], [2.847, 5.996, 3.038], [5.844, 5.906, 3.038], [5.802, 4.873, 4.557], [2.89, 7.029, 4.557], [7.328, 10.013, 4.557], [1.364, 1.888, 4.557], [4.192, 3.996, 4.557], [4.5, 7.906, 4.557], [1.58, 3.888, 4.557], [7.111, 8.013, 4.557], [4.309, 0.045, 4.557], [4.382, 11.857, 4.557], [4.354, 10.842, 6.092], [4.358, 1.056, 6.1], [2.984, 4.061, 6.034], [5.7, 7.849, 6.029], [2.746, 9.95, 6.09], [5.97, 1.932, 6.102], [5.936, 9.845, 6.105], [2.773, 2.043, 6.112], [2.829, 6.004, 6.097], [5.863, 5.925, 6.078], [7.352, 10.042, 7.56], [1.387, 1.849, 7.583], [4.229, 3.989, 7.531], [5.836, 4.863, 7.567], [4.452, 7.942, 7.553], [2.853, 7.033, 7.609], [1.607, 3.868, 7.609], [7.102, 8.062, 7.657], [4.31, 0.045, 7.673], [4.387, 11.82, 7.671], [5.632, 7.834, 9.004], [3.053, 4.059, 9.022], [5.938, 5.958, 9.066], [5.968, 1.887, 9.11], [2.926, 6.028, 9.153], [5.846, 9.828, 9.152], [2.78, 2.013, 9.171], [2.724, 9.959, 9.185], [4.356, 1.046, 9.25], [4.296, 10.91, 9.274], [4.365, 3.939, 10.411], [7.162, 9.974, 10.506], [1.635, 3.883, 10.514], [5.886, 4.88, 10.563], [1.305, 1.995, 10.595], [4.665, 7.884, 10.692], [3.056, 6.968, 10.733], [7.339, 11.879, 10.828], [1.521, 0.026, 10.864], [7.368, 8.069, 10.868], [3.092, 3.989, 11.824], [5.941, 7.717, 12.142], [5.986, 5.786, 12.154], [6.166, 9.963, 12.166], [3.063, 5.903, 12.219], [6.112, 2.062, 12.257], [3.001, 0.099, 12.24], [0.074, 0.118, 12.278], [3.043, 2.096, 12.404], [4.63, 2.519, 13.575], [4.601, 9.544, 13.559], [4.518, 5.871, 13.602], [1.635, 5.879, 13.614], [1.615, 2.507, 13.734], [7.445, 9.482, 13.668], [5.967, 7.703, 14.87], [3.132, 11.114, 14.926], [3.108, 7.743, 15.045], [3.111, 4.367, 15.229], [5.984, 4.386, 15.29], [5.986, 11.052, 15.217], [3.156, 1.64, 15.652], [5.957, 1.598, 15.642], [1.646, 6.186, 16.669], [7.452, 9.233, 16.624], [4.538, 9.245, 16.622], [4.543, 6.183, 16.693], [1.649, 3.212, 17.117], [4.555, 3.235, 17.158], [1.651, 0.155, 17.177], [4.568, 0.126, 17.202], [3.095, 10.461, 18.62], [5.986, 10.456, 18.604], [3.104, 1.693, 18.711], [3.09, 4.843, 18.559], [3.092, 7.732, 18.368], [6.009, 1.69, 18.717], [6.015, 4.846, 18.554], [6.001, 7.728, 18.348], [1.654, 0.091, 20.228], [4.553, 0.085, 20.225], [4.552, 3.304, 20.169], [4.55, 6.336, 20.135], [4.543, 9.078, 20.287], [1.651, 3.299, 20.172], [1.65, 6.341, 20.149], [7.447, 9.081, 20.289], [3.086, 10.562, 21.951], [5.986, 10.563, 21.94], [3.105, 1.681, 21.696], [3.106, 4.849, 21.73], [3.104, 7.68, 22.012], [5.999, 1.679, 21.699], [6.003, 4.847, 21.716], [5.996, 7.68, 22.019]]}, "structure_relaxed_in_r2scan": {"lattice_angstrom": [[5.808, 0.0, 0.0], [2.884, 11.902, 0.0], [3.015, 3.481, 40.52]], "species": ["Mg", "Mg", "Mg", "Mg", "Mg", "Mg", "Mg", "Mg", "Rh", "Rh", "Rh", "Rh", "Rh", "Rh", "Rh", "Rh", "Mg", "Mg", "Mg", "Mg", "Mg", "Mg", "Mg", "Mg", "O", "O", "O", "Ga", "O", "O", "Ga", "O", "O", "O", "Ga", "O", "Ga", "O", "Ga", "Ga", "Mg", "O", "O", "Ga", "O", "O", "O", "O", "O", "O", "Ga", "Ga", "Ga", "O", "O", "O", "O", "O", "O", "Ga", "Ga", "Ga", "Ga", "Ga", "Ga", "Ga", "Ga", "O", "O", "O", "O", "O", "O", "Ga", "Ga", "Ga", "Ga", "O", "O", "O", "O", "O", "O", "Ga", "Ga", "Ga", "Ga", "O", "O", "O", "O", "O", "O", "Ga", "Ga", "Ga", "Ga", "O", "O", "O", "O", "O", "O", "Ga", "Ga", "Ga", "Ga", "O", "O", "O", "O", "O", "O", "Ga", "Ga", "Ga", "Ga", "O", "O", "O", "O", "O", "O", "Ga", "Ga", "Ga", "Ga", "O", "O", "O", "O", "O", "O", "Ga", "Ga", "Ga", "Ga", "O", "O", "O", "O", "O", "O", "Ga", "Ga", "Ga", "Ga", "O", "O", "O", "O", "O", "O", "Ga", "Ga", "O", "Ga", "O", "Ga", "O", "O", "O", "O", "Ga", "Ga", "O", "O", "O", "O", "O", "O", "Ga", "Ga", "O", "Ga", "O", "Ga", "Ga", "O", "Ga", "O", "O", "O", "Mg", "Ga", "O", "O", "O", "O", "Mg", "Mg", "O", "Mg", "Mg", "Mg", "Mg", "Mg", "Mg", "Rh", "Rh", "Rh", "Rh", "Rh", "Rh", "Rh", "Rh", "Mg", "Mg", "Mg", "Mg", "Mg", "Mg", "Mg", "Mg", "Rh", "Rh", "Rh", "Rh", "Rh", "Rh", "Rh", "Rh", "Mg", "Mg", "Mg", "Mg", "Mg", "Mg", "Mg", "Mg", "Rh", "Rh", "Rh", "Rh", "Rh", "Rh", "Rh", "Rh"], "cartesian_positions_angstrom": [[7.239, 11.748, -17.271], [4.383, 11.752, -17.226], [4.448, 2.757, -16.716], [4.412, 8.766, -16.937], [7.189, 8.745, -16.977], [1.457, 2.716, -16.649], [4.346, 5.777, -16.556], [1.492, 5.759, -16.548], [5.793, 0.825, -15.213], [2.841, 10.318, -15.558], [5.814, 10.582, -15.376], [3.07, 1.089, -15.228], [5.819, 4.156, -15.051], [2.883, 7.542, -15.171], [2.962, 4.07, -14.786], [5.825, 7.588, -14.783], [1.429, 2.354, -13.64], [1.458, 5.792, -13.59], [4.335, 5.866, -13.605], [7.293, 9.405, -13.596], [4.269, 9.383, -13.649], [4.513, 2.384, -13.493], [5.774, 0.005, -12.332], [2.913, 0.04, -12.317], [5.898, 1.975, -12.136], [5.799, 5.757, -12.14], [2.884, 5.94, -12.142], [5.804, 7.657, -12.23], [2.765, 2.007, -12.003], [2.848, 9.881, -12.076], [3.007, 3.995, -12.132], [5.842, 9.907, -12.048], [7.219, 11.862, -10.81], [4.316, 11.872, -10.753], [1.315, 2.003, -10.727], [7.12, 7.926, -10.655], [2.889, 6.947, -10.668], [4.505, 7.856, -10.627], [7.254, 9.912, -10.654], [5.745, 4.828, -10.616], [4.362, 9.815, -10.681], [1.542, 3.91, -10.532], [4.165, 3.922, -10.535], [4.123, 1.083, -9.373], [2.803, 10.013, -9.189], [5.934, 9.762, -9.189], [5.924, 1.661, -9.132], [2.653, 2.077, -9.07], [5.822, 5.893, -9.098], [2.845, 6.002, -9.088], [2.935, 4.09, -9.084], [5.747, 7.801, -9.079], [3.544, 11.684, -9.047], [4.376, 0.051, -7.748], [1.534, 3.896, -7.572], [4.168, 3.981, -7.578], [7.132, 8.009, -7.586], [4.52, 7.885, -7.575], [1.586, 0.04, -7.523], [7.206, 9.997, -7.659], [2.908, 7.036, -7.582], [5.758, 4.893, -7.577], [1.4, 1.962, -7.49], [4.312, 10.804, -6.086], [4.355, 1.024, -6.137], [2.995, 4.072, -6.046], [5.711, 7.841, -6.06], [2.676, 9.992, -6.132], [5.935, 1.964, -6.063], [5.907, 9.845, -6.093], [2.79, 2.064, -6.058], [2.842, 5.992, -6.07], [5.843, 5.914, -6.063], [5.802, 4.873, -4.557], [2.89, 7.029, -4.557], [7.328, 10.013, -4.557], [1.364, 1.888, -4.557], [4.192, 3.996, -4.557], [4.5, 7.906, -4.557], [1.58, 3.888, -4.557], [7.111, 8.013, -4.557], [4.309, 0.045, -4.557], [4.382, 11.857, -4.557], [4.339, 10.824, -3.038], [4.352, 1.078, -3.038], [2.982, 4.062, -3.038], [5.709, 7.839, -3.038], [2.729, 9.947, -3.038], [5.962, 1.955, -3.038], [5.926, 9.839, -3.038], [2.766, 2.062, -3.038], [2.847, 5.996, -3.038], [5.844, 5.906, -3.038], [5.802, 4.873, -1.519], [2.89, 7.029, -1.519], [7.328, 10.013, -1.519], [1.364, 1.888, -1.519], [4.192, 3.996, -1.519], [4.5, 7.906, -1.519], [1.58, 3.888, -1.519], [7.111, 8.013, -1.519], [4.309, 0.045, -1.519], [4.382, 11.857, -1.519], [4.339, 10.824, 0.0], [4.352, 1.078, 0.0], [2.982, 4.062, 0.0], [5.709, 7.839, 0.0], [2.729, 9.947, 0.0], [5.962, 1.955, 0.0], [5.926, 9.839, 0.0], [2.766, 2.062, 0.0], [2.847, 5.996, 0.0], [5.844, 5.906, 0.0], [5.802, 4.873, 1.519], [2.89, 7.029, 1.519], [7.328, 10.013, 1.519], [1.364, 1.888, 1.519], [4.192, 3.996, 1.519], [4.5, 7.906, 1.519], [1.58, 3.888, 1.519], [7.111, 8.013, 1.519], [4.309, 0.045, 1.519], [4.382, 11.857, 1.519], [4.339, 10.824, 3.038], [4.352, 1.078, 3.038], [2.982, 4.062, 3.038], [5.709, 7.839, 3.038], [2.729, 9.947, 3.038], [5.962, 1.955, 3.038], [5.926, 9.839, 3.038], [2.766, 2.062, 3.038], [2.847, 5.996, 3.038], [5.844, 5.906, 3.038], [5.802, 4.873, 4.557], [2.89, 7.029, 4.557], [7.328, 10.013, 4.557], [1.364, 1.888, 4.557], [4.192, 3.996, 4.557], [4.5, 7.906, 4.557], [1.58, 3.888, 4.557], [7.111, 8.013, 4.557], [4.309, 0.045, 4.557], [4.382, 11.857, 4.557], [4.349, 10.835, 6.099], [4.36, 1.056, 6.115], [2.98, 4.055, 6.06], [5.707, 7.844, 6.069], [2.738, 9.956, 6.068], [5.978, 1.921, 6.083], [5.935, 9.849, 6.065], [2.772, 2.037, 6.069], [2.84, 6.0, 6.078], [5.858, 5.916, 6.064], [7.339, 10.031, 7.563], [1.39, 1.85, 7.602], [4.225, 3.986, 7.52], [5.83, 4.863, 7.574], [4.48, 7.919, 7.565], [2.872, 7.03, 7.606], [1.605, 3.87, 7.565], [7.105, 8.041, 7.599], [4.317, 0.042, 7.66], [4.384, 11.82, 7.647], [5.664, 7.812, 9.07], [3.046, 4.056, 9.035], [5.907, 5.933, 9.063], [5.995, 1.882, 9.11], [2.912, 6.01, 9.122], [5.856, 9.83, 9.083], [2.793, 2.015, 9.11], [2.72, 9.94, 9.14], [4.376, 1.057, 9.248], [4.296, 10.884, 9.244], [4.338, 3.924, 10.411], [7.153, 9.944, 10.471], [1.62, 3.887, 10.478], [5.86, 4.867, 10.583], [1.361, 1.986, 10.63], [4.576, 7.904, 10.666], [2.98, 6.975, 10.711], [7.311, 11.847, 10.762], [1.518, -0.002, 10.794], [7.212, 7.996, 10.669], [3.053, 3.992, 11.832], [5.846, 7.772, 12.159], [5.925, 5.806, 12.139], [6.153, 9.912, 12.101], [2.993, 5.905, 12.176], [6.025, 2.025, 12.187], [2.981, 0.029, 12.194], [0.059, 0.07, 12.17], [2.9, 2.043, 12.245], [4.536, 2.353, 13.497], [4.535, 9.618, 13.618], [4.448, 5.904, 13.568], [1.581, 5.913, 13.592], [1.518, 2.385, 13.686], [7.396, 9.534, 13.667], [5.907, 7.747, 14.774], [3.027, 11.335, 14.746], [3.06, 7.804, 14.938], [3.087, 4.216, 15.125], [5.903, 4.438, 15.252], [5.982, 11.261, 15.149], [3.103, 1.821, 15.712], [5.858, 1.677, 15.694], [1.621, 6.245, 16.577], [7.37, 9.293, 16.562], [4.505, 9.33, 16.546], [4.448, 6.249, 16.611], [1.548, 3.304, 17.221], [4.53, 3.33, 17.286], [1.574, 0.25, 17.235], [4.517, 0.216, 17.296], [3.038, 10.416, 18.626], [5.922, 10.532, 18.615], [3.04, 1.778, 18.822], [3.027, 4.922, 18.608], [3.044, 7.91, 18.377], [5.952, 1.768, 18.882], [5.958, 5.084, 18.581], [5.933, 7.67, 18.352], [1.596, 0.104, 20.316], [4.491, 0.102, 20.311], [4.497, 3.45, 20.283], [4.434, 6.424, 20.237], [4.535, 9.146, 20.368], [1.587, 3.448, 20.28], [1.648, 6.432, 20.256], [7.334, 9.142, 20.366], [3.014, 10.512, 22.095], [5.936, 10.666, 22.089], [3.043, 1.727, 21.809], [3.048, 4.932, 21.897], [3.057, 7.885, 22.161], [5.937, 1.753, 21.725], [5.945, 5.064, 21.908], [5.922, 7.649, 22.162]]}}], "notes_on_the_results": {"notes": ["in cell 1 one or more of the contact's atoms have at least four O neighbours, as in their oxide, which the mixed layer's thickness can miss; the barrier is that of this reacted interface", "in cell 1 the two interfaces together hold much more O than the semiconductor's formula gives, as the search could add and remove atoms; a real contact with less O to draw on could have another barrier", "at electron barriers under 0.31 eV the Fermi level is inside r²SCAN's own conduction band, whose electrons may hold the barrier up", "in its cell the two crystals have mixed, so the interface isn't abrupt: the barrier there is that of the mixed layer found, and not of the contact's own crystal and face, and the interface energy includes the heat of that reaction, as far as this thin cell and short search let it go", "the search could add or remove atoms at the chemical potentials given, as if from a reservoir, and the interface energy includes what that gained; had the two crystals been their only source, with pure elements left over, the same cells would give 0.57 J/m², or less if those elements reacted in turn", "the valence edge is the highest level on the k-mesh, without spin–orbit coupling, so the gap and the hole barrier may be a little over this method's converged values"]}, "run_times": ["structure search with the learned potential PET-MAD (238 atoms): 1,484 s on 16 vCPUs (AMD EPYC).", "r²SCAN relaxation (238 atoms): 1,097 s on 16 vCPUs (Intel Xeon).", "r²SCAN single point (238 atoms): 2,537 s on 16 vCPUs (Intel Xeon)."]}